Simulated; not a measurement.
{"material": "monolayer BiOI on W(111)", "family": "contacts to monolayer semiconductors", "design": {"channel": "BiOI", "contact": "W", "face": "(111)"}, "system": "monolayer BiOI on W(111)", "channel": "BiOI", "contact": "W", "contact_structure": "bcc", "contact_face": "(111)", "method": "One unstrained sheet on a slab of the contact, relaxed in r²SCAN+rVV10 by our DFT code, with 0.1 eV of Gaussian smearing, from a structure that the learned potential PET-MAD had chosen and relaxed. The Fermi level and the electrostatic potential are from r²SCAN+rVV10 single points in our DFT code. The work of separation is from r²SCAN+rVV10 single points on the whole and its two parts, in our DFT code. The free sheet's HSE06 band edges, from our DFT code, with spin–orbit shifts from HSE06 runs with and without the coupling in our DFT code, are placed by the electrostatic potential at the sheet's innermost atoms. The values are the cells' weighted mean. The check against measurements used spin–orbit shifts from r²SCAN+rVV10 in VASP, and wasn't repeated with the shifts that are used here.", "check_against_measurements": {"summary": "Against published spectra of 18 monolayers on clean conductors (such as those of Bruix et al.), hole barriers were 0.20 eV off (root mean square, and 0.64 at worst), and the change from one channel to another 0.13 eV off, while three monolayer transistors' electron barriers (Xing et al. and Liu et al.) were 0.16 to 0.63 eV under the calculated ones. The change from one contact to another is much less sure: in those spectra it was 0.23 eV off, no better than predicting no change (0.20), and in devices, mostly of thicker flakes that were calculated as one sheet, it was 0.34 eV off against 0.42, a gain that rests on one laboratory's series, with only 5 of 14 large calculated changes measured at half their size or more. One more measured contact gave no result, as its relaxation didn't settle. A later comparison, with one spectrum each of MoSSe, WSSe, PtTe₂, phosphorene, arsenene and PbI₂ (such as that of Sakano et al.), was worse: their hole barriers were 0.38 eV off (0.73 for phosphorene), and a change of channel 0.41 eV, against 0.73 for predicting none. Beyond those, only the dichalcogenides of Mo and W, PtSe₂, InSe and GaSe were compared. The other properties, the metallic compounds and most of the other contacts weren't.", "properties": {"electron barrier": {"bar": "missed, with an error of 0.23 eV in a change of contact in spectra, against 0.20 for predicting no change, though it met the bar in devices and, over all the spectra, for a change of channel", "least_change_taken_as_resolved": "0.45 eV"}, "hole barrier": {"bar": "missed, with an error of 0.23 eV in a change of contact in spectra, against 0.20 for predicting no change, though it met the bar in devices and, over all the spectra, for a change of channel", "least_change_taken_as_resolved": "0.45 eV"}}, "failed": {"a barrier's change between two contacts, against spectra": "an error in a change of 0.23 eV, against a bar of 0.40 and 0.20 for predicting no change, though it beat that against devices"}}, "limits": "This is an ideal, clean and static contact to an undoped sheet, unlike a metal that is evaporated straight onto one. The free sheet's edges are moved rigidly, which leaves out the contact's screening of the gap and the mixing of their states. Barriers read from transistors can be far lower. Only pure Fe, Co and Ni have spin, and no charge density wave is looked for, though a contact's free top layer can relax into one. The sheet can shift one thin slab's work function by up to about 0.3 eV.", "caution": "Some of these results are doubtful; see the notes after them.", "definitions": "The electron barrier is the sheet's conduction edge less the Fermi level, and the hole barrier the Fermi level less its valence edge. The spacing is between the two facing planes of atoms. The work of separation parts the two without letting either relax.", "free_sheet": {"structure": "matlockite type", "lattice_A": [3.984, 3.984], "ionisation_energy_eV": 6.767, "electron_affinity_eV": 4.824}, "values": {"electron_barrier_eV": -0.745, "hole_barrier_eV": 2.688, "work_function_of_slab_underside_eV": 4.292, "vacuum_level_change_on_adding_sheet_eV": -0.147, "rigid_work_of_separation_J_per_m2": 0.903, "spacing_between_outer_planes_A": 2.544}, "cells": [{"contact_thickness": "9 planes", "contact_strains": [0.0291, 0.0186], "area_A2": 127.01, "weight": 0.5, "values": {"electron_barrier_eV": -0.731, "hole_barrier_eV": 2.674, "work_function_of_slab_underside_eV": 4.297, "vacuum_level_change_on_adding_sheet_eV": -0.14, "rigid_work_of_separation_J_per_m2": 0.895, "spacing_between_outer_planes_A": 2.56}, "largest_force_eV_per_A": 0.026, "structure_from_learned_potential": {"cell_A": [[-7.969, 0.0, 0.0], [-3.984, -15.938, 0.0], [0.0, 0.0, 29.723]], "symbols": ["Bi", "I", "Bi", "O", "O", "I", "Bi", "I", "Bi", "O", "O", "I", "Bi", "I", "Bi", "O", "O", "I", "Bi", "I", "Bi", "O", "O", "I", "Bi", "I", "Bi", "O", "O", "I", "Bi", "I", "Bi", "O", "O", "I", "Bi", "I", "Bi", "O", "O", "I", "Bi", "I", "Bi", "O", "O", "I", "W", "W", "W", "W", "W", "W", "W", "W", "W", "W", "W", "W", "W", "W", "W", "W", "W", "W", "W", "W", "W", "W", "W", "W", "W", "W", "W", "W", "W", "W", "W", "W", "W", "W", "W", "W", "W", "W", "W", "W", "W", "W", "W", "W", "W", "W", "W", "W", "W", "W", "W", "W", "W", "W", "W", "W", "W", "W", "W", "W", "W", "W", "W"], "positions_A": [[-16.255, -22.194, 20.848], [-14.267, -20.218, 22.713], [-14.253, -20.219, 18.417], [-16.255, -20.22, 19.576], [-14.25, -22.199, 19.589], [-16.267, -22.218, 16.495], [-16.26, -18.218, 20.828], [-14.268, -16.237, 22.714], [-14.254, -16.22, 18.418], [-16.255, -16.225, 19.579], [-14.248, -18.224, 19.58], [-16.278, -18.221, 16.525], [-16.257, -14.241, 20.852], [-14.257, -12.252, 22.723], [-14.266, -12.243, 18.434], [-16.247, -12.24, 19.601], [-14.252, -14.246, 19.593], [-16.257, -14.225, 16.494], [-12.272, -22.203, 20.864], [-10.265, -20.218, 22.715], [-10.302, -20.228, 18.426], [-12.272, -20.212, 19.601], [-10.285, -22.199, 19.596], [-12.296, -22.152, 16.191], [-12.273, -18.218, 20.853], [-10.267, -16.237, 22.715], [-10.302, -16.21, 18.426], [-12.272, -16.233, 19.602], [-10.296, -18.224, 19.582], [-12.312, -18.221, 15.831], [-12.274, -14.234, 20.866], [-10.267, -12.252, 22.722], [-10.292, -12.236, 18.431], [-12.265, -12.256, 19.608], [-10.285, -14.246, 19.6], [-12.282, -14.306, 16.218], [-12.271, -10.243, 20.862], [-10.272, -8.264, 22.722], [-10.279, -8.26, 18.432], [-12.261, -8.268, 19.598], [-10.271, -10.254, 19.6], [-12.228, -10.31, 16.422], [-8.286, -10.254, 20.863], [-6.28, -8.264, 22.721], [-6.309, -8.267, 18.428], [-8.281, -8.252, 19.609], [-6.288, -10.253, 19.6], [-8.244, -10.198, 16.418], [-7.941, -4.548, 13.802], [-4.016, -2.275, 13.751], [0.026, -0.002, 13.803], [-7.955, -9.139, 13.772], [-3.987, -6.831, 13.754], [-7.97, -13.658, 13.754], [-3.972, -11.351, 13.77], [-1.344, -2.277, 13.027], [-9.312, -15.944, 13.003], [-5.311, -13.652, 13.02], [-9.296, -6.839, 13.023], [-5.326, -4.548, 13.003], [-9.308, -11.397, 13.001], [-5.323, -9.093, 13.001], [-2.656, 0.0, 12.225], [-10.625, -13.661, 12.225], [-6.641, -11.384, 12.225], [-2.656, -4.554, 12.225], [-6.641, -2.277, 12.225], [-2.656, -9.107, 12.225], [-6.641, -6.83, 12.225], [-7.969, -13.661, 11.245], [-3.984, -11.384, 11.245], [-7.969, -9.107, 11.245], [-3.984, -2.277, 11.245], [0.0, 0.0, 11.245], [-3.984, -6.83, 11.245], [-7.969, -4.554, 11.245], [-9.297, -11.384, 10.36], [-5.313, -9.107, 10.36], [-9.297, -6.83, 10.36], [-5.313, 0.0, 10.36], [-5.313, -13.661, 10.36], [-5.313, -4.554, 10.36], [-1.328, -2.277, 10.36], [-2.656, -9.107, 9.457], [-6.641, -6.83, 9.457], [-2.656, -4.554, 9.457], [-10.625, -13.661, 9.457], [-6.641, -11.384, 9.457], [-6.641, -2.277, 9.457], [-2.656, 0.0, 9.457], [-3.984, -6.83, 8.466], [-7.969, -4.554, 8.466], [-3.984, -2.277, 8.466], [-3.984, -11.384, 8.466], [-7.969, -9.107, 8.466], [0.0, 0.0, 8.466], [-7.969, -13.661, 8.466], [-5.313, -4.554, 7.711], [-1.328, -2.277, 7.711], [-5.313, 0.0, 7.711], [-5.313, -9.107, 7.711], [-9.297, -6.83, 7.711], [-5.313, -13.661, 7.711], [-9.297, -11.384, 7.711], [-6.641, -2.277, 7.0], [-2.656, 0.0, 7.0], [-10.625, -13.661, 7.0], [-6.641, -6.83, 7.0], [-2.656, -4.554, 7.0], [-6.641, -11.384, 7.0], [-2.656, -9.107, 7.0]]}, "structure_after_dft": {"cell_A": [[-7.969, 0.0, 0.0], [-3.984, -15.938, 0.0], [0.0, 0.0, 29.723]], "symbols": ["Bi", "I", "Bi", "O", "O", "I", "Bi", "I", "Bi", "O", "O", "I", "Bi", "I", "Bi", "O", "O", "I", "Bi", "I", "Bi", "O", "O", "I", "Bi", "I", "Bi", "O", "O", "I", "Bi", "I", "Bi", "O", "O", "I", "Bi", "I", "Bi", "O", "O", "I", "Bi", "I", "Bi", "O", "O", "I", "W", "W", "W", "W", "W", "W", "W", "W", "W", "W", "W", "W", "W", "W", "W", "W", "W", "W", "W", "W", "W", "W", "W", "W", "W", "W", "W", "W", "W", "W", "W", "W", "W", "W", "W", "W", "W", "W", "W", "W", "W", "W", "W", "W", "W", "W", "W", "W", "W", "W", "W", "W", "W", "W", "W", "W", "W", "W", "W", "W", "W", "W", "W"], "positions_A": [[-16.21, -22.177, 20.742], [-14.227, -20.225, 22.61], [-14.178, -20.221, 18.332], [-16.196, -20.219, 19.506], [-14.199, -22.213, 19.505], [-16.197, -22.193, 16.482], [-16.215, -18.229, 20.726], [-14.227, -16.228, 22.61], [-14.182, -16.233, 18.335], [-16.194, -16.235, 19.507], [-14.19, -18.227, 19.508], [-16.218, -18.229, 16.523], [-16.21, -14.276, 20.745], [-14.219, -12.24, 22.598], [-14.224, -12.25, 18.335], [-16.198, -12.241, 19.508], [-14.2, -14.241, 19.505], [-16.193, -14.26, 16.479], [-12.228, -22.229, 20.793], [-10.22, -20.224, 22.611], [-10.311, -20.236, 18.334], [-12.232, -20.22, 19.572], [-10.251, -22.2, 19.507], [-12.24, -22.154, 16.166], [-12.224, -18.226, 20.808], [-10.219, -16.23, 22.61], [-10.309, -16.217, 18.333], [-12.231, -16.234, 19.569], [-10.274, -18.227, 19.511], [-12.287, -18.226, 15.861], [-12.227, -14.225, 20.792], [-10.221, -12.251, 22.596], [-10.261, -12.242, 18.322], [-12.221, -12.262, 19.521], [-10.248, -14.255, 19.508], [-12.23, -14.306, 16.19], [-12.225, -10.238, 20.761], [-10.237, -8.276, 22.598], [-10.239, -8.267, 18.335], [-12.214, -8.274, 19.507], [-10.228, -10.264, 19.503], [-12.187, -10.297, 16.395], [-8.24, -10.278, 20.762], [-6.237, -8.266, 22.596], [-6.279, -8.274, 18.322], [-8.238, -8.254, 19.522], [-6.244, -10.252, 19.503], [-8.203, -10.218, 16.391], [-7.934, -4.547, 13.781], [-4.045, -2.276, 13.738], [0.034, -0.005, 13.78], [-7.955, -9.113, 13.746], [-4.007, -6.84, 13.735], [-7.988, -13.652, 13.735], [-3.972, -11.381, 13.744], [-1.348, -2.276, 13.079], [-9.318, -15.942, 13.048], [-5.32, -13.655, 13.068], [-9.304, -6.835, 13.07], [-5.334, -4.549, 13.047], [-9.308, -11.393, 13.05], [-5.324, -9.098, 13.05], [-2.656, 0.0, 12.333], [-10.625, -13.661, 12.333], [-6.641, -11.384, 12.333], [-2.656, -4.554, 12.333], [-6.641, -2.277, 12.333], [-2.656, -9.107, 12.333], [-6.641, -6.83, 12.333], [-7.969, -13.661, 11.251], [-3.984, -11.384, 11.251], [-7.969, -9.107, 11.251], [-3.984, -2.277, 11.251], [0.0, 0.0, 11.251], [-3.984, -6.83, 11.251], [-7.969, -4.554, 11.251], [-9.297, -11.384, 10.417], [-5.313, -9.107, 10.417], [-9.297, -6.83, 10.417], [-5.313, 0.0, 10.417], [-5.313, -13.661, 10.417], [-5.313, -4.554, 10.417], [-1.328, -2.277, 10.417], [-2.656, -9.107, 9.568], [-6.641, -6.83, 9.568], [-2.656, -4.554, 9.568], [-10.625, -13.661, 9.568], [-6.641, -11.384, 9.568], [-6.641, -2.277, 9.568], [-2.656, 0.0, 9.568], [-3.984, -6.83, 8.476], [-7.969, -4.554, 8.476], [-3.984, -2.277, 8.476], [-3.984, -11.384, 8.476], [-7.969, -9.107, 8.476], [0.0, 0.0, 8.476], [-7.969, -13.661, 8.476], [-5.313, -4.554, 7.799], [-1.328, -2.277, 7.799], [-5.313, 0.0, 7.799], [-5.313, -9.107, 7.799], [-9.297, -6.83, 7.799], [-5.313, -13.661, 7.799], [-9.297, -11.384, 7.799], [-6.641, -2.277, 7.124], [-2.656, 0.0, 7.124], [-10.625, -13.661, 7.124], [-6.641, -6.83, 7.124], [-2.656, -4.554, 7.124], [-6.641, -11.384, 7.124], [-2.656, -9.107, 7.124]]}}, {"contact_thickness": "10 planes", "contact_strains": [0.0291, 0.0186], "area_A2": 127.01, "weight": 0.5, "values": {"electron_barrier_eV": -0.759, "hole_barrier_eV": 2.702, "work_function_of_slab_underside_eV": 4.287, "vacuum_level_change_on_adding_sheet_eV": -0.155, "rigid_work_of_separation_J_per_m2": 0.91, "spacing_between_outer_planes_A": 2.529}, "largest_force_eV_per_A": 0.012, "structure_from_learned_potential": {"cell_A": [[-7.969, 0.0, 0.0], [-3.984, -15.938, 0.0], [0.0, 0.0, 30.601]], "symbols": ["Bi", "I", "Bi", "O", "O", "I", "Bi", "I", "Bi", "O", "O", "I", "Bi", "I", "Bi", "O", "O", "I", "Bi", "I", "Bi", "O", "O", "I", "Bi", "I", "Bi", "O", "O", "I", "Bi", "I", "Bi", "O", "O", "I", "Bi", "I", "Bi", "O", "O", "I", "Bi", "I", "Bi", "O", "O", "I", "W", "W", "W", "W", "W", "W", "W", "W", "W", "W", "W", "W", "W", "W", "W", "W", "W", "W", "W", "W", "W", "W", "W", "W", "W", "W", "W", "W", "W", "W", "W", "W", "W", "W", "W", "W", "W", "W", "W", "W", "W", "W", "W", "W", "W", "W", "W", "W", "W", "W", "W", "W", "W", "W", "W", "W", "W", "W", "W", "W", "W", "W", "W", "W", "W", "W", "W", "W", "W", "W"], "positions_A": [[-16.34, -11.974, 21.745], [-14.334, -9.994, 23.6], [-14.359, -9.98, 19.309], [-16.331, -9.999, 20.486], [-14.352, -11.989, 20.478], [-16.338, -12.024, 17.092], [-16.336, -7.984, 21.739], [-14.343, -6.008, 23.601], [-14.347, -6.003, 19.31], [-16.33, -6.01, 20.477], [-14.338, -7.996, 20.477], [-16.295, -8.034, 17.307], [-16.341, -4.002, 21.729], [-14.358, -2.024, 23.596], [-14.338, -2.024, 19.301], [-16.342, -2.025, 20.458], [-14.336, -4.004, 20.472], [-16.347, -4.014, 17.382], [-12.355, -11.982, 21.732], [-10.356, -9.993, 23.601], [-10.364, -9.985, 19.312], [-12.344, -9.982, 20.481], [-10.35, -11.988, 20.474], [-12.35, -11.976, 17.378], [-12.351, -7.997, 21.74], [-10.352, -6.007, 23.599], [-10.378, -6.008, 19.306], [-12.349, -5.993, 20.487], [-10.355, -7.995, 20.478], [-12.311, -7.954, 17.294], [-12.357, -4.009, 21.746], [-10.356, -2.024, 23.598], [-10.387, -2.03, 19.309], [-12.357, -2.018, 20.483], [-10.372, -4.003, 20.476], [-12.37, -3.979, 17.033], [-12.36, -0.024, 21.738], [-10.355, 1.958, 23.598], [-10.385, 1.982, 19.309], [-12.355, 1.961, 20.485], [-10.382, -0.03, 20.465], [-12.369, -0.017, 16.727], [-8.377, -0.023, 21.714], [-6.386, 1.959, 23.597], [-6.369, 1.975, 19.303], [-8.37, 1.97, 20.463], [-6.365, -0.03, 20.466], [-8.379, -0.026, 17.415], [-7.976, -4.558, 14.642], [-3.956, -2.265, 14.687], [-0.03, 0.001, 14.64], [-7.955, -9.084, 14.657], [-3.968, -6.851, 14.661], [-7.941, -13.669, 14.688], [-3.987, -11.379, 14.643], [-1.339, -2.272, 13.89], [-9.314, -15.938, 13.91], [-5.324, -13.668, 13.89], [-9.306, -6.818, 13.888], [-5.313, -4.56, 13.913], [-9.296, -11.377, 13.908], [-5.322, -9.12, 13.889], [-2.656, 0.0, 13.112], [-10.625, -13.661, 13.112], [-6.641, -11.384, 13.112], [-2.656, -4.554, 13.112], [-6.641, -2.277, 13.112], [-2.656, -9.107, 13.112], [-6.641, -6.83, 13.112], [-7.969, -13.661, 12.16], [-3.984, -11.384, 12.16], [-7.969, -9.107, 12.16], [-3.984, -2.277, 12.16], [0.0, 0.0, 12.16], [-3.984, -6.83, 12.16], [-7.969, -4.554, 12.16], [-9.297, -11.384, 11.25], [-5.313, -9.107, 11.25], [-9.297, -6.83, 11.25], [-5.313, 0.0, 11.25], [-5.313, -13.661, 11.25], [-5.313, -4.554, 11.25], [-1.328, -2.277, 11.25], [-2.656, -9.107, 10.355], [-6.641, -6.83, 10.355], [-2.656, -4.554, 10.355], [-10.625, -13.661, 10.355], [-6.641, -11.384, 10.355], [-6.641, -2.277, 10.355], [-2.656, 0.0, 10.355], [-3.984, -6.83, 9.444], [-7.969, -4.554, 9.444], [-3.984, -2.277, 9.444], [-3.984, -11.384, 9.444], [-7.969, -9.107, 9.444], [0.0, 0.0, 9.444], [-7.969, -13.661, 9.444], [-5.313, -4.554, 8.454], [-1.328, -2.277, 8.454], [-5.313, 0.0, 8.454], [-5.313, -9.107, 8.454], [-9.297, -6.83, 8.454], [-5.313, -13.661, 8.454], [-9.297, -11.384, 8.454], [-6.641, -2.277, 7.709], [-2.656, 0.0, 7.709], [-10.625, -13.661, 7.709], [-6.641, -6.83, 7.709], [-2.656, -4.554, 7.709], [-6.641, -11.384, 7.709], [-2.656, -9.107, 7.709], [-3.984, -15.938, 7.0], [-7.969, -13.661, 7.0], [-3.984, -11.384, 7.0], [-7.969, -4.554, 7.0], [-3.984, -2.277, 7.0], [-7.969, -9.107, 7.0], [-3.984, -6.83, 7.0]]}, "structure_after_dft": {"cell_A": [[-7.969, 0.0, 0.0], [-3.984, -15.938, 0.0], [0.0, 0.0, 30.601]], "symbols": ["Bi", "I", "Bi", "O", "O", "I", "Bi", "I", "Bi", "O", "O", "I", "Bi", "I", "Bi", "O", "O", "I", "Bi", "I", "Bi", "O", "O", "I", "Bi", "I", "Bi", "O", "O", "I", "Bi", "I", "Bi", "O", "O", "I", "Bi", "I", "Bi", "O", "O", "I", "Bi", "I", "Bi", "O", "O", "I", "W", "W", "W", "W", "W", "W", "W", "W", "W", "W", "W", "W", "W", "W", "W", "W", "W", "W", "W", "W", "W", "W", "W", "W", "W", "W", "W", "W", "W", "W", "W", "W", "W", "W", "W", "W", "W", "W", "W", "W", "W", "W", "W", "W", "W", "W", "W", "W", "W", "W", "W", "W", "W", "W", "W", "W", "W", "W", "W", "W", "W", "W", "W", "W", "W", "W", "W", "W", "W", "W"], "positions_A": [[-16.321, -11.97, 21.679], [-14.313, -9.996, 23.493], [-14.351, -9.985, 19.213], [-16.313, -10.001, 20.414], [-14.34, -11.993, 20.403], [-16.316, -11.992, 17.032], [-16.319, -7.989, 21.653], [-14.328, -6.014, 23.495], [-14.33, -6.014, 19.225], [-16.31, -6.016, 20.399], [-14.32, -8.005, 20.397], [-16.278, -8.008, 17.286], [-16.318, -4.003, 21.637], [-14.336, -2.026, 23.492], [-14.287, -2.03, 19.219], [-16.321, -2.026, 20.388], [-14.304, -4.017, 20.396], [-16.305, -3.992, 17.382], [-12.333, -11.999, 21.64], [-10.341, -9.987, 23.496], [-10.347, -9.989, 19.223], [-12.325, -9.985, 20.4], [-10.321, -11.985, 20.398], [-12.314, -12.01, 17.373], [-12.334, -8.014, 21.655], [-10.328, -6.006, 23.492], [-10.37, -6.02, 19.214], [-12.33, -6.003, 20.416], [-10.337, -7.996, 20.398], [-12.293, -7.994, 17.271], [-12.337, -4.032, 21.681], [-10.328, -2.025, 23.497], [-10.385, -2.038, 19.245], [-12.335, -2.028, 20.447], [-10.361, -4.01, 20.401], [-12.348, -4.032, 16.965], [-12.336, -0.03, 21.689], [-10.327, 1.96, 23.497], [-10.384, 1.979, 19.24], [-12.334, 1.964, 20.444], [-10.375, -0.033, 20.398], [-12.32, -0.028, 16.761], [-8.35, -0.033, 21.626], [-6.365, 1.962, 23.494], [-6.323, 1.968, 19.221], [-8.348, 1.962, 20.39], [-6.327, -0.032, 20.395], [-8.336, -0.036, 17.418], [-7.994, -4.568, 14.64], [-3.942, -2.254, 14.683], [-0.051, 0.001, 14.64], [-7.94, -9.116, 14.654], [-3.952, -6.822, 14.659], [-7.928, -13.684, 14.683], [-3.999, -11.369, 14.64], [-1.345, -2.275, 13.918], [-9.321, -15.938, 13.94], [-5.328, -13.663, 13.919], [-9.306, -6.827, 13.923], [-5.319, -4.55, 13.944], [-9.302, -11.387, 13.94], [-5.321, -9.109, 13.924], [-2.656, 0.0, 13.203], [-10.625, -13.661, 13.203], [-6.641, -11.384, 13.203], [-2.656, -4.554, 13.203], [-6.641, -2.277, 13.203], [-2.656, -9.107, 13.203], [-6.641, -6.83, 13.203], [-7.969, -13.661, 12.168], [-3.984, -11.384, 12.168], [-7.969, -9.107, 12.168], [-3.984, -2.277, 12.168], [0.0, 0.0, 12.168], [-3.984, -6.83, 12.168], [-7.969, -4.554, 12.168], [-9.297, -11.384, 11.324], [-5.313, -9.107, 11.324], [-9.297, -6.83, 11.324], [-5.313, 0.0, 11.324], [-5.313, -13.661, 11.324], [-5.313, -4.554, 11.324], [-1.328, -2.277, 11.324], [-2.656, -9.107, 10.371], [-6.641, -6.83, 10.371], [-2.656, -4.554, 10.371], [-10.625, -13.661, 10.371], [-6.641, -11.384, 10.371], [-6.641, -2.277, 10.371], [-2.656, 0.0, 10.371], [-3.984, -6.83, 9.522], [-7.969, -4.554, 9.522], [-3.984, -2.277, 9.522], [-3.984, -11.384, 9.522], [-7.969, -9.107, 9.522], [0.0, 0.0, 9.522], [-7.969, -13.661, 9.522], [-5.313, -4.554, 8.437], [-1.328, -2.277, 8.437], [-5.313, 0.0, 8.437], [-5.313, -9.107, 8.437], [-9.297, -6.83, 8.437], [-5.313, -13.661, 8.437], [-9.297, -11.384, 8.437], [-6.641, -2.277, 7.783], [-2.656, 0.0, 7.783], [-10.625, -13.661, 7.783], [-6.641, -6.83, 7.783], [-2.656, -4.554, 7.783], [-6.641, -11.384, 7.783], [-2.656, -9.107, 7.783], [-3.984, -15.938, 7.076], [-7.969, -13.661, 7.076], [-3.984, -11.384, 7.076], [-7.969, -4.554, 7.076], [-3.984, -2.277, 7.076], [-7.969, -9.107, 7.076], [-3.984, -6.83, 7.076]]}}], "notes_on_the_results": {"notes": ["in the first cell, the atoms of the sheet's lowest plane lie from 2.11 to 2.77 Å over the contact's top plane, and the barriers are means over places that differ by up to 0.06 eV", "in the second cell, the atoms of the sheet's lowest plane lie from 2.10 to 2.76 Å over the contact's top plane, and the barriers are means over places that differ by up to 0.03 eV", "in the slab's own method the sheet's conduction edge lies at −0.59 eV from the Fermi level, so with 0.1 eV of smearing electrons enter that band and hold the Fermi level there; the electron barrier uses HSE06's edge with its spin–orbit shift, which lies at −0.16 eV from that one", "a negative electron barrier means that there is none, and its size is overstated, by up to 0.16 eV, since in the slab's own method, which has no spin–orbit coupling, that band begins to fill so much later", "a bond in the sheet has changed by over 10%, so the barriers only say where the free sheet's edges would lie"]}, "run_times": ["starting structure from the learned potential PET-MAD, 2 runs (111 to 118 atoms): 71 to 89 s each on 16 vCPUs (AMD EPYC).", "r²SCAN+rVV10 relaxation in our DFT code, 2 runs (111 to 118 atoms): 798 to 1,229 s each on 60 vCPUs (Intel Xeon).", "r²SCAN+rVV10 single point in our DFT code, 2 runs (111 to 118 atoms): 216 to 281 s each on 60 vCPUs (Intel Xeon).", "r²SCAN+rVV10 single points on the whole and its two parts in our DFT code, 2 runs (111 to 118 atoms): 361 to 531 s each on 60 vCPUs (Intel Xeon).", "HSE06 run on the free sheet of BiOI for its spin–orbit shifts, without the coupling, started from r²SCAN, in our DFT code (6 atoms): 30 s on 16 vCPUs (Intel Xeon).", "HSE06 run on the free sheet of BiOI for its spin–orbit shifts, with the coupling, started from r²SCAN, in our DFT code (6 atoms): 369 s on 16 vCPUs (Intel Xeon)."]}